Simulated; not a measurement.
{"formula": "CsZnPuCl6", "space_group": "P312", "property": "Bader charges", "method": {"name": "r²SCAN+U (U = 1 eV on Pu), with Bader's analysis of the density", "program": "our DFT code", "known_error": "In our tests on over 100 crystals, our DFT code's and VASP's mean charges of an element differed by 0.01 e in the median, and by about 0.3 e at most, in perchlorates, where our DFT code's match a calculation with all the electrons."}, "notes": ["A Bader charge is not an oxidation state: in a salt it's usually smaller, and in an alloy it also counts how the atoms share the space.", "Our own script averages the atoms' charges, and gives any maximum of the density on a bond between two like atoms of a non-metal or metalloid to those atoms.", "The values leave out spin–orbit coupling.", "The remaining notes are on the crystal's structure and ground state.", "With spin–orbit coupling a gap in r²SCAN+U is usually too narrow, so it needn't be nearer the real one than the gap without.", "r²SCAN+U can choose the wrong magnetic order, or give one to a crystal that really has none."], "caution": "The crystal's structure or ground state is in some doubt; see the notes after the results.", "values": {"mean_charges_e": {"Cs": 0.91, "Zn": 1.25, "Pu": 2.07, "Cl": -0.7}, "mean_basin_volumes_Å3": {"Cs": 39.7, "Zn": 10.5, "Pu": 20.7, "Cl": 33.5}}, "structure": {"cell": {"a": 6.819, "c": 7.749}, "sites": [["Cs", "1a", 0, 0, 0], ["Zn", "1d", "1/3", "2/3", 0.5], ["Pu", "1f", "2/3", "1/3", 0.5], ["Cl", "6l", 0.0285, 0.3835, 0.3118]], "relaxed_in": "r²SCAN+U (U = 1 eV on Pu)", "starting_structure": "a calculated one from the Alexandria database"}, "ground_state": {"method": "r²SCAN+U", "program": "our DFT code", "energy_above_hull_meV_per_atom": 55, "magnetic_order": "ferromagnetic", "kind_of_order_is_decided_in_this_method": false}, "notes_on_the_results": {"notes": ["The basins leave out 13% of the cell, where the density is under 0.001 electrons per bohr³.", "The remaining notes are on the crystal's structure and ground state.", "The ground state's moments on plutonium are the spins alone, without the orbital moments that spin–orbit coupling brings. The real moments on plutonium, and their order, may be quite different, or they may vanish.", "The magnetic order is undecided, since the lowest states are too close to rank with confidence.", "An order of the f orbitals strains the crystal by up to 0.2% and shifts atoms by up to 0.02 Å, which is averaged out in the structure that is given."]}, "run_times": {"this_property": ["Our DFT code, r²SCAN+U single point with Bader charges (9 atoms, 180 k-points, spin-polarised): 86 s on 16 vCPUs (Intel Xeon)."]}}